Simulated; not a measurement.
{"what": "Modifying a surface, as before an etch: O replaced by 2 F, on bare monoclinic ZrO₂(-111)", "coverage": "4 exchanges in the cell, which is 3.0 per nm², or 4/3 for each (1×1) cell of the unreconstructed face", "series": "The coverage changes, through 1, 2, 4, 7, 9 and 14 in the cell.", "method": "Plane-wave PAW DFT in our DFT code, with a smooth cutoff centred on 570 eV, a Γ-centred 2×2 mesh, a dipole correction, and Gaussian smearing of 0.02 eV, extrapolated to zero. Slabs and gases were relaxed in r²SCAN+rVV10. RPBE, rev-vdW-DF2 and HSE06 are single points on the r²SCAN+rVV10 structures and lattice, and of those only rev-vdW-DF2 has dispersion. The cell keeps the untreated lattice, so a modified layer can be strained. Energies have no zero-point, thermal or spin–orbit terms, and none is a barrier. Each slab's energy had a search for lower electronic states, spin-polarised ones included (a lighter one in HSE06). Each gas is the lowest of a few shapes, in each functional's own lowest spin, which needn't be the measured ground state.", "starting_surface": "Zr₃₆O₇₂, over 133.1 Å². The slab was cut from the bulk crystal, with 3 trilayers, of which the lowest is held. Its back is bare and relaxed.", "search": "Basin hopping with short anneals, on the learned potentials PET-MAD-XS and PET-MAD-S (1.6), which have no spin, tried 8,866 structures, with the added atoms on the surface, in its bonds and beneath it. From the lowest, 400 more were tried on another learned potential. The lowest structures on like materials and with other added elements were also tried here, first on a learned potential. The surface's own atoms could move, but none was added or lost beyond the exchange, which fixes only the net composition. A structure didn't count if a molecule had come off, if two like added atoms had bonded, if one lay among the held atoms, or if it stood over 6 Å above the starting top. DFT calculated 20 of them and relaxed 19, with PET-MAD-S choosing the optimiser's steps. The lowest in this cell needn't be the real surface's form, nor one that it can reach.", "known_errors": "This surface's values haven't been checked against measurements. On elemental metals, r²SCAN+rVV10 overbound 14 measured adatoms by a mean 12% of their bonds (0.41 eV), and RPBE erred by 5%. Against nine measured enthalpies of reactions among main-group gases, the bare electronic energies were off by a mean 2% (0.16 eV) in r²SCAN+rVV10, 8% in RPBE, 5% in rev-vdW-DF2 and 2% in HSE06. Against four of tungsten's fluorides, which also lack spin–orbit coupling, r²SCAN+rVV10 overbound by a mean 7% (0.9 eV). Removal energies haven't been checked against measurements, and aren't etch rates. They can jump by several eV between coverages, with how well the hole heals. Of about 1,600 whose remaining atoms another calculation also reached, a fifth were over 10% lower with the rest in its lowest known form. RPBE's removal energies can be far below the others'. In one test each on Si, TiN and HfO₂, relaxing the slabs in RPBE at its own volume raised them by 1, 5 and 19% (up to 0.65 eV), which closed under a fifth of that difference. A second search, twice as hard and from another seed, ended over 0.05 eV a cell above or below the first in 3 of 78 plain overlayers, and in 33 of 76 rebuilt layers. Those 33 differed by a median 3% of the mean reaction energy (0.04 eV), and four by over 10%. On the same structures and one k-point, VASP differed from our DFT code by a mean 0.7% in both 173 reaction energies (0.01 eV) and 100 removal energies (0.03 eV).", "lowest_structure_in_r²SCAN+rVV10": "The added atoms lie on the surface, and break none of its back bonds.", "reaction_energies_eV (negative is downhill)": [{"reaction": "O(surface) + 2 HF(g) → 2 F(surface) + H₂O(g)", "mean_from_the_starting_surface": {"r²SCAN+rVV10": -2.36, "RPBE": -1.65, "rev-vdW-DF2": -2.07, "HSE06": -2.05}, "methods_on_its_sign": "they agree", "mean_from_2_to_4_in_the_cell": {"r²SCAN+rVV10": -2.12, "RPBE": -1.48, "rev-vdW-DF2": -1.85, "HSE06": -1.87}}, {"reaction": "O(surface) + F₂(g) → 2 F(surface) + 1/2 O₂(g)", "mean_from_the_starting_surface": {"r²SCAN+rVV10": -5.5, "RPBE": -4.69, "rev-vdW-DF2": -5.07, "HSE06": -5.25}, "methods_on_its_sign": "they agree"}], "taking_off_an_atom": {"about": "The energy to take one atom of the surface into the gas, alone or with ligands from within 5 Å. PET-MAD-S ranked up to 12 unlike atoms that have enough within that reach, mostly with only their own and the nearest others, and DFT relaxed what the easiest of those left behind. That had no further search, so each value is an upper bound on its reaction's energy in this cell. A lone atom was taken from a modified site. Bonds and moves are net changes, since a like atom can drop into the hole. Only these products were tried.", "from_this_surface": [{"leaves_as": "ZrF₄(g)", "its_unpaired_electrons_in_r²SCAN+rVV10": 0, "energy_eV": {"r²SCAN+rVV10": 6.65, "RPBE": 2.82, "rev-vdW-DF2": 5.56, "HSE06": 5.03}, "methods_on_the_sign": "they agree", "bonds_cut": {"Zr–O": 6, "Zr–F": 6}, "net_bonds_gained_by_the_rest": {"Zr–F": -1}, "its_ligands": "It had 1 of its 4 ligands, and took 3 from other atoms.", "atoms_tried": 10, "largest_move_of_the_rest_Å": 1.85}]}, "the_modified_layer": {"about": "All in r²SCAN+rVV10, as means over each group. For the surface's own atoms, two numbers are the values before and after the modification. Bonds are judged by distance. A back bond joins two of the starting surface's atoms, other than H and terminal groups, and counts as broken once it's 25% longer or another atom has gone into it. ICOHP (more negative for a stronger covalent bond, and not a bond energy) and the bond order ICOBI come from our DFT code's own, still provisional projection, and compare only between bonds of the same elements. Bader's charges are left out where their basins are in doubt. Löwdin's depend on the projection, and show only trends.", "added_atoms": [{"atoms": "5 F, bonded to 2 Zr", "height_over_those_Å": 1.31, "Bader_charge_e": -0.77, "Löwdin_charge_e": -0.49, "F–Zr": {"length_Å": 2.194, "range_Å": [2.09, 2.52], "ICOHP_eV": -3.33, "ICOBI": 0.37}}, {"atoms": "2 F, bonded to 1 Zr", "height_over_those_Å": 1.75, "Bader_charge_e": -0.74, "Löwdin_charge_e": -0.48, "F–Zr": {"length_Å": 1.962, "range_Å": [1.93, 1.99], "ICOHP_eV": -5.95, "ICOBI": 0.73}}, {"atoms": "1 F, bonded to 3 Zr", "height_over_those_Å": -0.2, "Bader_charge_e": -0.79, "Löwdin_charge_e": -0.47, "F–Zr": {"length_Å": 2.246, "range_Å": [2.17, 2.33], "ICOHP_eV": -2.57, "ICOBI": 0.26}}], "lowest_and_highest_added_atom_over_the_starting_top_Å": [-1.3, 0.81], "mean_distance_to_the_nearest_like_added_atom_Å": {"F": 3.05}, "the_surface's_atoms": [{"atoms": "6 Zr, bonded to 1 F of the added atoms", "rise_Å": -0.04, "Bader_charge_e": [2.65, 2.7], "change_of_Löwdin_charge_e": 0.07, "back_bonds_an_atom": {"before": 6.5, "kept": 5.8, "lost_in_the_exchange": 0.7}, "kept_back_bonds": {"to": "O", "length_Å": [2.181, 2.164], "ICOHP_eV": [-3.88, -4.0], "ICOBI": [0.511, 0.526]}}, {"atoms": "3 Zr, bonded to 2 F of the added atoms", "rise_Å": 0.08, "Bader_charge_e": [2.65, 2.72], "change_of_Löwdin_charge_e": 0.07, "back_bonds_an_atom": {"before": 6.0, "kept": 5.0, "lost_in_the_exchange": 1.0}, "kept_back_bonds": {"to": "O", "length_Å": [2.143, 2.151], "ICOHP_eV": [-4.23, -4.16], "ICOBI": [0.572, 0.555]}}, {"atoms": "1 Zr, bonded to 3 F of the added atoms", "rise_Å": -0.05, "Bader_charge_e": [2.65, 2.74], "change_of_Löwdin_charge_e": 0.12, "back_bonds_an_atom": {"before": 6.0, "kept": 4.0, "lost_in_the_exchange": 2.0}, "kept_back_bonds": {"to": "O", "length_Å": [2.164, 2.099], "ICOHP_eV": [-4.08, -4.67], "ICOBI": [0.551, 0.64]}}], "broken_back_bonds_in_the_cell": 0}, "levels_eV": {"about": "The edges are the highest filled and lowest empty levels on the mesh, from the vacuum over the top face. The whole slab's are often states of its untreated back. They are a thin slab's, which may be surface states, and aren't the bulk's ionisation energy or electron affinity.", "edges": {"r²SCAN+rVV10": {"before": {"whole_slab": [-6.85, -2.73]}, "after": {"whole_slab": [-7.41, -3.34]}}, "HSE06": {"before": {"whole_slab": [-7.54, -2.34]}, "after": {"whole_slab": [-8.14, -2.98]}}}, "rise_of_the_vacuum_level_over_the_held_atoms'_potential": {"r²SCAN+rVV10": 0.56, "RPBE": 0.57, "rev-vdW-DF2": 0.54, "HSE06": 0.59}}, "other_structures": {"others_that_r²SCAN+rVV10_relaxed_to_within_0.01_to_0.2_eV_a_cell": 5, "some_with_other_sites_or_bonds (which needn't be the next lowest)": [{"r²SCAN+rVV10_energy_above_this_one_eV_a_cell": 0.01, "added_atoms": "4 F bonded to 2 Zr; 3 F bonded to 1 Zr; 1 F bonded to 3 Zr, with at least one of those over 0.6 Å above it. Broken bonds of the surface's own: 0."}]}, "structure": {"about": "Relaxed in r²SCAN+rVV10, in Cartesian Å, and without its 57 deepest atoms.", "cell": [[11.97, 0.0, 0.0], [-4.981, 11.115, 0.0], [0.0, 0.0, 28.0]], "added": ["F -1.15 7.52 11.62", "F 8.03 3.14 11.18", "F 2.77 7.04 11.05", "F -2.51 10.42 11.02", "F 6.68 6.30 10.84", "F 0.43 2.60 10.82", "F 0.95 10.02 10.82", "F -1.34 9.03 9.50"], "others": ["O 3.32 1.81 10.28", "O 4.01 9.20 10.26", "O -2.32 5.30 10.26", "O 9.82 1.61 10.14", "O 4.17 5.30 10.06", "O 6.49 8.96 10.02", "O 0.21 5.18 9.98", "O 5.78 1.55 9.96", "Zr 5.00 7.29 9.90", "Zr -1.27 3.52 9.87", "Zr -0.61 11.11 9.86", "Zr -1.03 6.90 9.79", "Zr 5.24 10.74 9.60", "Zr 4.57 3.36 9.55", "Zr 7.72 2.10 9.51", "Zr 2.10 5.83 9.48", "Zr -3.62 9.52 9.47", "O 0.26 0.22 9.44", "O 0.90 7.61 9.30", "Zr 7.85 5.48 9.26", "Zr 2.18 9.19 9.25", "O 6.52 3.94 9.20", "Zr 1.56 1.82 9.19", "O -3.18 7.47 9.02", "O 8.13 0.09 8.90", "O 2.47 3.80 8.86", "O 8.98 3.60 8.61", "O 3.37 7.39 8.58", "O 2.67 0.03 8.58", "O 6.11 6.65 8.36", "O -0.19 2.87 8.32", "O 0.52 10.40 8.32", "O -1.15 6.57 7.65", "O 5.22 10.33 7.65", "O 4.49 2.87 7.61", "O -3.98 9.40 7.35", "O 1.67 5.71 7.29", "O 7.30 1.98 7.28", "O 8.11 5.60 7.13", "O 2.46 9.30 7.11", "O 1.78 1.91 7.05", "Zr -2.81 7.55 6.83", "Zr 8.44 0.16 6.77", "Zr 2.79 3.88 6.73", "O 4.12 5.44 6.62", "O -1.55 9.15 6.60", "O 9.75 1.72 6.60"]}, "run_times": ["r²SCAN+rVV10 relaxation of the starting surface in our DFT code, with other functionals' single points (108 atoms): 527 s on 16 vCPUs (AMD EPYC).", "r²SCAN+rVV10 relaxations of a gas in our DFT code, with other functionals' single points, 5 runs (2 to 5 atoms): 143 to 1,851 s each on 8 vCPUs (AMD EPYC, Intel Xeon).", "relaxations with the treatment undone, on the learned potential PET-MAD-S (1.6): 160 s on 16 vCPUs (AMD EPYC).", "HSE06 single points in our DFT code, from r²SCAN+rVV10's states, 2 runs (108 to 112 atoms): 49 to 67 s each on one H200.", "basin hopping on the learned potentials PET-MAD-XS and PET-MAD-S (1.6), 2 runs (112 atoms): 2,159 to 2,409 s each on 16 vCPUs (AMD EPYC).", "random changes to structures, with no calculation, 2 runs: 7 s each on 4 vCPUs (AMD EPYC, Intel Xeon).", "relaxations with a learned potential, and not DFT, 4 runs (112 atoms): 2 to 29 s each on one shared H100.", "r²SCAN+rVV10 relaxations of a coverage's candidates in our DFT code, with other functionals' single points (112 atoms): 3,475 s on 16 vCPUs (AMD EPYC).", "r²SCAN+rVV10 relaxations of the surfaces that products leave behind, in our DFT code, with other functionals' single points (107 atoms): 874 s on 16 vCPUs (AMD EPYC)."]}